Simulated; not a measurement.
{"formula": "PrNi3", "space_group": "R-3m", "property": "electric field gradients and quadrupole couplings", "method": {"name": "r²SCAN", "program": "our DFT code", "known_error": "In our tests on 74 crystals, none a known magnet or with a U, 83 quadrupole couplings lay typically 10% from the measured ones, but small ones can be far off, and in four salts with nearly degenerate d orbitals Fe's Mössbauer splittings were mostly 1.6 to 3 times too large."}, "notes": ["The gradients are for atoms at rest. Vzz is the tensor's principal value of largest size. A coupling is the size of eQVzz/h, for the isotope's tabulated quadrupole moment Q (Stone, IAEA, INDC(NDS)-0833, 2021). A site's number counts its element's sites in the structure's order.", "The gradients are those of the magnetic state, whose order, uneven filling of the orbitals or slight distortion can give a site a gradient or an asymmetry that the structure's symmetry forbids. Where it makes a site's atoms differ, the largest is given. An NQR line leaves out the hyperfine field of that order, which would split it.", "In our tests on five metals of lanthanides with 4f in the core, each relaxed in both codes, our DFT code's and VASP's gradients at atoms other than the lanthanide and Pt differed by up to a quarter, and small ones and their asymmetries by more.", "Any hyperfine field from the 4f moments of Pr is left out.", "The remaining notes are on the crystal's structure and ground state.", "Pr is calculated as trivalent, with its 4f electrons held in the core, so their moment and levels are left out. Its PAW file is pslibrary's, regenerated with an added f projector that was set by agreement with VASP."], "caution": "Some of these results are doubtful; see the notes after them.", "values": {"sites": {"Pr1": {"Vzz_1e21_V_per_m2": null}, "Pr2": {"Vzz_1e21_V_per_m2": null}, "Ni1": {"Vzz_1e21_V_per_m2": -3.29, "asymmetry": 0.0, "Vzz_axis": "along c", "isotope": "61Ni", "quadrupole_coupling_size_MHz": 12.9, "highest_NQR_line_MHz": 6.44}, "Ni2": {"Vzz_1e21_V_per_m2": 0.57, "asymmetry": 0.0, "Vzz_axis": "along c", "isotope": "61Ni", "quadrupole_coupling_size_MHz": 2.23, "highest_NQR_line_MHz": 1.11}, "Ni3": {"Vzz_1e21_V_per_m2": -2.69, "asymmetry": 0.56, "Vzz_axis": "at right angles to c", "isotope": "61Ni", "quadrupole_coupling_size_MHz": 10.5, "highest_NQR_line_MHz": 5.54}}}, "structure": {"cell": {"a": 5.025, "c": 24.666}, "sites": [["Pr", "3a", 0, 0, 0], ["Pr", "6c", 0, 0, 0.1385], ["Ni", "3b", 0, 0, 0.5], ["Ni", "6c", 0, 0, 0.3328], ["Ni", "18h", 0.1661, 0.8339, 0.413]], "relaxed_in": "r²SCAN", "starting_structure": "a calculated one from the Materials Project"}, "ground_state": {"method": "r²SCAN", "program": "our DFT code", "energy_above_hull_meV_per_atom": 6, "magnetic_order_without_4f_moments": "ferromagnetic", "kind_of_order_is_decided_in_this_method": false}, "notes_on_the_results": {"notes": ["In 10²¹ V/m², Vzz comes out as +14.4 (asymmetry 0.00) at Pr1 and −1.74 (asymmetry 0.00) at Pr2. That isn't given as a value, since the 4f electrons are frozen as a round shell, which leaves out their own gradient.", "By Löwdin's projections, Ni1's d orbitals hold 8.89 electrons, and dxy + dx²−y² − (dxz + dyz)/2 − dz² is +0.11, with z along the axis of Vzz; Ni2's d orbitals hold 8.86 electrons, and dxy + dx²−y² − (dxz + dyz)/2 − dz² is +0.19, with z along the axis of Vzz; Ni3's d orbitals hold 8.86 electrons, and dxy + dx²−y² − (dxz + dyz)/2 − dz² is +0.08, with z along the axis of Vzz. These counts move charge from anions to cations, so they compare only between sites with like neighbours, and to about 0.03 electron. A positive imbalance makes Vzz more positive, but uneven p orbitals, which aren't counted, often outweigh it.", "The gradient at Ni1, Ni2 and Ni3 is less sure than the known error says. In our repeats of gradients over 0.3 × 10²¹ V/m² that passed our other checks, our DFT code's and VASP's sizes differed by over a quarter at 17 of 48 sites of Ni and 12 of 44 of Ir, against 4% of all others.", "The remaining notes are on the crystal's structure and ground state.", "The magnetic order is undecided, since the lowest states are too close to rank with confidence. DFT often gives a metal weak moments, outside its 4f shells, that the real one lacks, so this one's may not be real."]}, "run_times": {"this_property": ["Our DFT code, r²SCAN single point with electric field gradients, 2 runs (12 atoms, spin-polarised): 31 s (500 k-points) and 53 s (1,323 k-points) on 16 vCPUs (AMD EPYC).", "Our DFT code, r²SCAN single point (12 atoms, 512 k-points, spin-polarised): 53 s on 16 vCPUs (AMD EPYC).", "Together these used 37 vCPU-minutes."]}}